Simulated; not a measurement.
{"formula": "Pd3Ga", "space_group": "Cmcm", "property": "relaxed structure and formation energy", "method": {"name": "r²SCAN", "program": "dft", "known_error": "On alloys and other crystals with few anions or none in our tests, it missed measured formation enthalpies by 0.05 eV per atom and volumes by 1.5% on average. Its competing phases and elements may have used any of our builds. Put on one zero, their energies agreed within 0.13 meV per atom in nine of ten, but about one magnetic run in fifty ended in another state."}, "notes": ["A learned potential took the relaxation's first steps, and DFT finished it. No distortion of lower symmetry was looked for, except any that an order of spins or orbitals brings, so the crystal may be unstable against one.", "The hull is built from a list of measured and predicted phases of these elements, in the same method. Most of those were relaxed by a learned potential and then loosely by DFT, which in a few left the potential's cell as it was.", "In our tests the cohesive energies of 22 transition metals missed by 0.4 eV per atom on average, and a compound carries its elements' errors in proportion.", "The states at the Fermi level are averaged over about 0.1 eV.", "A label such as Pd1 counts that element's sites, in the structure's order.", "The formation energy is relative to fcc Pd (ferromagnetic in r²SCAN, unlike the real metal; the moments lower that metal by about 10 meV per Pd atom) and α-Ga."], "caution": "Some of these results are doubtful; see the notes after them.", "structure": {"cell": {"a": 2.883, "b": 10.586, "c": 7.734}, "sites": [["Pd", "4c", 0, 0.0401, 0.25], ["Pd", "8f", 0, 0.3682, 0.0469], ["Ga", "4c", 0, 0.7397, 0.25]], "relaxed_in": "r²SCAN", "before_relaxation": {"source": "a calculated one from the Alexandria database", "space_group": "Cmcm", "cell": {"a": 2.918, "b": 10.639, "c": 7.828}, "sites": [["Pd", "4c", 0, 0.0387, 0.25], ["Pd", "8f", 0, 0.3684, 0.0454], ["Ga", "4c", 0, 0.7404, 0.25]]}}, "values": {"formation_energy_eV_per_atom": -0.486, "energy_above_hull_meV_per_atom": 20, "cohesive_energy_eV_per_atom": 4.27, "band_gap_eV": 0.0, "states_at_fermi_level_per_eV_per_atom": 0.41, "unenhanced_sommerfeld_coefficient_mJ_per_K2_per_mol_of_atoms": 0.97, "density_g_per_cm3": 10.95, "volume_Å3_per_atom": 14.75, "magnetic_order": "none", "dimensions_of_bonding": 3, "is_polar": false, "nearest_neighbours_Å": {"Pd–Ga": 2.53}, "neighbours": {"Pd1": "2 Ga at 2.56 Å and 10 Pd (4 at 2.80 and 6 at 2.88 Å)", "Pd2": "3 Ga (2 at 2.53 and 1 at 2.56 Å) and 9 Pd (2 at 2.80, 5 at 2.88 and 2 at 2.98 Å)", "Ga": "8 Pd (4 at 2.53 and 4 at 2.56 Å) and 2 Ga at 2.88 Å"}, "lowest_mixture_of_other_formulas": [{"formula": "Pd13Ga5", "space_group": "C2/m", "share_of_atoms": 0.75, "formation_energy_eV_per_atom": -0.558, "structure_is_from": "the Materials Project"}, {"formula": "Pd5Ga", "space_group": "Pnma", "share_of_atoms": 0.25, "formation_energy_eV_per_atom": -0.351, "structure_is_by_analogy": true}], "energy_above_that_mixture_meV_per_atom": 20}, "notes_on_the_results": {"notes": ["Another structure of this formula, one built by analogy with a form of Pt₃Ga, in space group P4/mbm, lies 5 meV per atom below the crystal. That structure has a formation energy of −0.492 eV per atom and 14.8 Å³ per atom, and is listed with 8 atoms in its primitive cell. On its own mesh of k-points, that structure's gap is zero in r²SCAN.", "No lower state came from starting with parallel spins."]}, "run_times": {"relaxation_and_ground_state": ["The learned potential PET-MAD, first guess at the structure, which DFT may not use (8 atoms): 8 s on 4 vCPUs (AMD EPYC).", "r²SCAN single point, 5 runs (8 atoms): from 16 s (288 k-points, light settings) to 36 s (800 k-points) on 4 vCPUs (Intel Xeon), summing to 2.1 min.", "r²SCAN relaxation (8 atoms, 432 k-points, 5 steps): 14 s on 16 vCPUs (Intel Xeon).", "r²SCAN single point with band energies (8 atoms, 432 k-points, bands at 355 k-points): 15 s on 16 vCPUs (Intel Xeon).", "Together these used 17 vCPU-minutes."]}}